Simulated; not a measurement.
{"property": "capture of carriers at a defect's level", "host": "monoclinic HfO₂", "formula": "HfO2", "space_group": "P2_1/c", "defect": "C on a site of O next to S on a site of O", "symbol": "C_O–S_O", "level": "(+2/+1)", "lies_on": "site 2 of O's 2 kinds (3 Hf at a mean 2.08 Å in the crystal) and site 2 of O's 2 kinds (3 Hf at a mean 2.08 Å in the crystal)", "method": "Every value is calculated by DFT, and not measured, in our plane-wave PAW DFT code. Each is under its method's name: the screened hybrid HSE06; DD-r²SCAN, which is r²SCAN with a share of 1/ε∞ = 0.22 of unscreened exact exchange; the middle-range hybrid HISS; or plain r²SCAN, whose gap is too narrow. The cell has 144 sites, on r²SCAN's lattice, with one mean-value k-point and smooth cutoffs centred on 510 eV (HSE06 and HISS) and 540 eV (DD-r²SCAN and r²SCAN). Each charge's start came from a search of many sites, shapes and spins in r²SCAN and HSE06, on an earlier build. HSE06 relaxed those starts. To find two states that a downhill path joins, one charge's structure is then given the other charge and relaxed. Each method relaxed both states at those spins, and followed each along the line through the minima, with closed shells kept unpolarised. Lower electronic states were searched for at both minima's structures, and not at the other points. The points take a looser SCF tolerance than the default, which moved a test's energy by under 0.2 meV. Where the carrier leaves its orbital on the defect, the difference of the two curves is extended as a straight line. Levels have Kumagai and Oba's correction (Phys. Rev. B 89, 195205), and count from that method's own band edges. The ions beyond the cell are added, as a second vibration that a point charge displaces, to the relaxation energies, Huang–Rhys factors, light, barriers and cross-sections. Cross-sections follow Alkauskas, Yan and Van de Walle (Phys. Rev. B 90, 075202), on each method's anharmonic curves. All take HSE06's electron–phonon coupling with the bands within 26 meV of the edge, uncorrected for the cell's charge, and a point charge's Sommerfeld factor at HSE06's harmonic mean mass. That analysis is by our own code. There is no spin–orbit coupling, dispersion term, vibrational entropy or narrowing of the gap by vibrations.", "lab_check": {"result": "This kind missed most of the marks that were set before it was compared with measurements. Only its levels passed. The figures are HSE06's, mostly for Si, Ge and GaN, and no gate oxide or silicon nitride was checked.", "levels": "Passed in HSE06 and DD-r²SCAN, and missed in the other two. 55 of 57 were found, and missed by 0.13 eV on average (10% of the gap), and by up to 0.67. DD-r²SCAN's missed by 0.13, HISS's by 0.18 and r²SCAN's by 0.28. Differences within a host missed by 0.14 eV, which is 90% of their mean size, though those over 0.2 eV had the right sign in 93% of pairs. The only three in oxides (Ga₂O₃ and ZnO) were all about 0.4 eV too shallow (34 to 71% of their depth). HSE06's gaps of GaN and AlN are 8% too narrow, and the other hybrids' 5 to 16% too wide. Oxides' gaps may be further off.", "relaxation_energies": "Missed. 20 were too large by 0.17 eV on average (53% of the measured mean), as an offset and not a factor, and the other hybrids' were larger still. In GaN about 0.07 eV of that comes from how the measured ones are defined. Changes within a host were good to 28%, and those over 0.1 eV had the right sign in 96% of pairs. Ten phonon energies were 37% too low, largely as they leave out the ions beyond the cell.", "light": "Missed. All 16 energies were too low, by 0.45 eV on average (17%; DD-r²SCAN's missed by 12% and HISS's by 11%) and by up to 1.3 in ZnO, though changes over 0.2 eV within a host all had the right sign. Ten widths in GaN were within 11% on average, but their order was unreliable.", "cross_sections": "Missed badly. 30 of 44 got a value. The 16 that release under three times their relaxation energy were off by a median factor of 10, and by up to 10⁵. The other 14 were off by a median factor of about 6,000, and by up to 10¹⁰ or more, nearly all too low, as were all 7 at attractive centres.", "barriers": "Missed. The cross-sections' own had a value for only 11, which missed by 0.02 eV on average, or as much as their size. Of the 16 classical barriers on the curves, 8 were under 0.1 eV, and the rest were 0.12 to 2.3 eV. So a high barrier or a small cross-section here doesn't show that the real capture is slow."}, "known_error": "A random sample, of 69 levels of 25 defects, was repeated in HSE06 in a cell about twice as large, at one k-point. In gaps over 2 eV the levels moved by 0.3% of the gap on average, the relaxation energies by 1.5% of their mean and the barriers by 5% of theirs. In narrower gaps those were 1.3%, 7% and 27%, the last mostly in a few cases. Cross-sections typically moved under twofold, but at worst by over 10⁵ (in Ge). By the later, fuller set of those repeats, about one in nine distances between the minima, and one in seven Huang–Rhys factors, moved by 10% or more. Searching 26 crossings in all coordinates changed their barriers by about 20% of their mean, and lowered 5 by over 0.1 eV. In a small cell, VASP's HSE06 repeated 172 sums of the two relaxation energies to 0.3% of their mean in the wider gaps, and to 0.5% in the narrower. In one more it ended in another electronic state, and was 55% higher. A barrier that rests on an extended curve is rough. Searching 61 defects again, with three times the random moves, found a lower state at 7 of their 183 stable charges (4%).", "definitions": "Q is the mass-weighted distance along the straight line from the higher charge's minimum (x = 0) to the lower's (x = 1). A charge's relaxation energy is its energy at the other's structure above its own minimum. Its phonon energy is from the cell's curvature along Q about that minimum, and its Huang–Rhys factor counts the phonons in its relaxation. A barrier on the curves is the least classical energy at which the two states meet, with the carrier at its band's edge. Tunnelling or a crossing off the line can make a real activation energy far lower, and a repulsive centre's field adds to it. Marcus's is (released − λ)²/4λ, for the mean relaxation energy λ, where the two are within twofold. A capture is inverted if it releases more than the final charge's relaxation energy. Light's energies are vertical ones, between the level and that band's edge. They're given where they lie in the gap and both charges keep the carrier on the defect, and don't show that it glows. A width is at half height, for a Gaussian. It takes one vibration along the line for all those in the cell, and so is narrower than they would give wherever soft and stiff ones both take part. A cross-section is for direct capture by many phonons alone, into one final structure, and is the coefficient over √(3kT/m), with the density-of-states mass. It leaves out capture through excited or hydrogen-like states, other vibrations, Auger capture and light, so a real one can be far larger. The carrier is taken to be in its band, though many oxides trap holes by themselves. A host's atom between the sites, with an empty site beside it, has sometimes just swung aside by about 1 Å, with its bonds whole. A small v is a vacancy.", "notes_with_values_in_HSE06_unless_they_name_another_method": ["In this host HSE06 traps a hole with no defect, about 0.11 eV from its band's edge. So a defect binds one only by as much as its level is deeper than that.", "Some of these results are doubtful; see the notes after them."], "band_gap_eV": {"HSE06": 5.72, "DD-r²SCAN": 6.58, "HISS": 6.58, "r²SCAN": 4.59}, "level_above_valence_band_eV": {"HSE06": 2.15, "DD-r²SCAN": 2.48, "HISS": 2.61, "r²SCAN": 1.42}, "distance_between_the_minima_u½Å": {"HSE06": 2.34, "DD-r²SCAN": 2.35, "HISS": 2.4, "r²SCAN": 2.24}, "longest_move_of_an_atom_Å": {"HSE06": 0.19, "DD-r²SCAN": 0.19, "HISS": 0.2, "r²SCAN": 0.18}, "part_of_each_relaxation_energy_from_ions_beyond_the_cell_eV": 0.28, "states": [{"charge": 2, "net_spin_μB": 0, "structure_in_HSE06": "One C lies 0.44 Å from a 3-fold site of O, with 1 S at 1.63 Å, 3 Hf at 2.21 to 2.55 Å and 5 O at 2.57 to 2.83 Å. One S lies between the sites, with 1 C at 1.63 Å, 4 Hf at 2.44 to 2.92 Å and 7 O at 2.54 to 3.00 Å. A 3-fold site of O is empty, 2.40 Å from the C and 1.07 Å from the S. Those two atoms are 1.63 Å apart. Only an atom's twelve nearest neighbours are counted, and others may be as near as the last.", "relaxation_energy_eV": {"HSE06": 0.96, "DD-r²SCAN": 1.0, "HISS": 1.05, "r²SCAN": 0.87}, "phonon_energy_meV": {"HSE06": 32, "DD-r²SCAN": 32, "HISS": 33, "r²SCAN": 31}, "Huang_Rhys_factor": {"HSE06": 25.0, "DD-r²SCAN": 25.0, "HISS": 27.0, "r²SCAN": 22.0}}, {"charge": 1, "net_spin_μB": 1, "structure_in_HSE06": "One C lies 0.34 Å from a 3-fold site of O, with 1 S at 1.72 Å, 3 Hf at 2.20 to 2.37 Å and 5 O at 2.71 to 2.85 Å. One S lies 0.97 Å from a 3-fold site of O, with 1 C at 1.72 Å, 4 Hf at 2.42 to 3.05 Å and 7 O at 2.68 to 3.10 Å. Those two atoms are 1.72 Å apart. Only an atom's twelve nearest neighbours are counted, and others may be as near as the last.", "relaxation_energy_eV": {"HSE06": 1.03, "DD-r²SCAN": 1.06, "HISS": 1.12, "r²SCAN": 0.95}, "phonon_energy_meV": {"HSE06": 35, "DD-r²SCAN": 36, "HISS": 37, "r²SCAN": 34}, "Huang_Rhys_factor": {"HSE06": 25.0, "DD-r²SCAN": 25.0, "HISS": 26.0, "r²SCAN": 23.0}}], "electron_capture": {"reaction": "C_O–S_O(+2) + e⁻ → C_O–S_O(+1)", "centre": "attractive", "energy_released_eV": {"HSE06": 3.57, "DD-r²SCAN": 4.1, "HISS": 3.96, "r²SCAN": 3.17}, "barrier_rests_on_an_extended_curve_in": "DD-r²SCAN", "barrier_on_the_curves_eV": {"DD-r²SCAN": "over 2.5"}, "Marcus's_barrier_eV": {"HSE06": 1.67, "DD-r²SCAN": 2.28, "HISS": 1.91, "r²SCAN": 1.41}, "emitted_light_eV": {"HSE06": 2.54, "DD-r²SCAN": 3.03, "HISS": 2.84, "r²SCAN": 2.22}, "its_width_at_0_K_eV": {"HSE06": 0.51, "DD-r²SCAN": 0.52, "HISS": 0.53, "r²SCAN": 0.5}, "absorbed_light_that_frees_the_carrier_eV": {"HSE06": 4.53, "DD-r²SCAN": 5.09, "HISS": 5.01, "r²SCAN": 4.03}, "doubts_on_the_cross_section": "In HSE06 the capture releases over three times its relaxation energy, where one vibration gives far too little, and other routes usually take over. An attractive centre often captures much faster through its hydrogen-like states.", "direct_multiphonon_cross_section_at_300_K_cm²": {"HSE06": "under 1e-24", "DD-r²SCAN": "under 1e-24", "HISS": "under 1e-24", "r²SCAN": "under 1e-24"}, "in_HSE06": {"coupling_eV_per_u½Å": 0.019, "coupling_taken_at": "C_O–S_O(+1)", "Sommerfeld_factor_at_300_K": 21.0}}, "hole_capture": {"reaction": "C_O–S_O(+1) + h⁺ → C_O–S_O(+2)", "centre": "repulsive", "energy_released_eV": {"HSE06": 2.15, "DD-r²SCAN": 2.48, "HISS": 2.61, "r²SCAN": 1.42}, "Marcus's_barrier_eV": {"HSE06": 0.34, "DD-r²SCAN": 0.51, "HISS": 0.54, "r²SCAN": 0.07}, "emitted_light_eV": {"HSE06": 1.19, "DD-r²SCAN": 1.49, "HISS": 1.56, "r²SCAN": 0.55}, "its_width_at_0_K_eV": {"HSE06": 0.49, "DD-r²SCAN": 0.5, "HISS": 0.51}, "absorbed_light_that_frees_the_carrier_eV": {"HSE06": 3.18, "DD-r²SCAN": 3.55, "HISS": 3.73, "r²SCAN": 2.37}, "direct_multiphonon_cross_section_at_300_K_cm²": {"HSE06": 1.3e-21, "DD-r²SCAN": 2.1e-23, "HISS": 9.7e-24, "r²SCAN": 1.2e-18}, "its_range_among_the_hybrids_in_decades": 2.1, "in_HSE06": {"coupling_eV_per_u½Å": 0.02, "coupling_taken_at": "C_O–S_O(+2)", "Sommerfeld_factor_at_300_K": 0.0014, "coefficient_at_300_K_cm³_per_s": 8.6e-15, "cross_section_cm²": {"150 K": 4.6e-23, "450 K": 1.3e-20}, "its_activation_energy_near_300_K_eV": 0.14}}, "agreement_between_methods": {"the_level_lies": {"in the gap's lower half": "HSE06, DD-r²SCAN, HISS and r²SCAN"}, "the_lower_barrier_on_the_curves_is": {"the hole's": "HSE06, DD-r²SCAN, HISS and r²SCAN"}, "the_electron's_capture_is": {"inverted": "HSE06, DD-r²SCAN, HISS and r²SCAN"}, "the_hole's_capture_is": {"inverted": "HSE06, DD-r²SCAN, HISS and r²SCAN"}, "range_of_λ_among_the_hybrids_as_percent_of_its_mean": 9}, "atoms_in_HSE06": {"orbital_that_takes_the_carrier": "By Löwdin's projections at x = 0.5 and one k-point, which can make like atoms differ, it has 49% on C1 (mostly p), 17% on S1 (mostly p) and 6% on Hf2 (mostly d), and 1% on the half of the atoms that is furthest from the defect.", "bonds_and_near_distances_that_change_most_Å_from_+2_to_+1": ["Hf2–S1 2.860 → 2.625", "Hf5–C1 2.548 → 2.371", "Hf6–S1 2.924 → 3.049", "C1–S1 1.626 → 1.718", "Hf5–O8 2.054 → 2.127", "Hf7–S1 3.279 → 3.207"], "columns": "atom | place at x = 0, in Å from the defect's middle | move to x = 1, in Å | moments at x = 0 and 1, in μB | Bader charges likewise", "nearest_atoms": ["C1 | 0.31 -1.25 0.28 | 0.04 -0.07 0.07 | 0.00 0.49 | -0.92 -1.06", "S1 | -0.25 0.28 0.26 | -0.04 -0.02 -0.19 | 0.00 0.13 | -0.32 -0.67", "Hf1 | 2.10 -0.09 -0.30 | -0.01 -0.02 0.02 | 0.00 0.03 | 2.57 2.55", "Hf2 | -0.81 0.24 -2.55 | 0.03 0.00 0.04 | 0.00 0.05 | 2.75 2.71", "Hf3 | -1.38 2.66 0.27 | 0.01 -0.03 0.01 | 0.00 0.01 | 2.72 2.71", "Hf4 | -1.38 -2.79 0.17 | 0.04 0.02 -0.01 | 0.00 0.04 | 2.69 2.68", "O2 | -0.56 1.93 2.15 | -0.05 0.07 0.07 | 0.00 0.02 | -1.33 -1.36", "O3 | 1.00 -0.69 -2.13 | 0.04 0.01 -0.07 | 0.00 0.03 | -1.36 -1.36", "Hf5 | 1.26 -2.31 2.39 | -0.03 0.06 -0.06 | 0.00 0.07 | 2.75 2.74", "O4 | 0.49 3.44 0.38 | 0.00 -0.01 0.01 | 0.00 0.00 | -1.37 -1.37", "O5 | 0.36 1.81 -3.08 | -0.01 0.02 0.01 | 0.00 0.00 | -1.36 -1.37", "O6 | -1.92 -1.28 -1.29 | -0.04 -0.03 -0.01 | 0.00 0.01 | -1.40 -1.40", "O7 | 2.82 -1.18 1.36 | 0.07 0.00 0.00 | 0.00 0.01 | -1.40 -1.40", "Hf6 | -1.70 0.31 2.80 | 0.01 0.02 -0.02 | 0.00 0.01 | 2.77 2.77", "Hf7 | -3.46 -0.11 -0.26 | 0.01 0.00 -0.01 | 0.00 0.00 | 2.77 2.77", "O8 | 1.87 -3.72 3.76 | 0.00 0.01 -0.01 | 0.00 0.01 | -1.39 -1.40"]}, "curves_in_HSE06": {"columns": "x | Q in u½Å | the cell's energy in eV above its own minimum, of C_O–S_O(+2) | of C_O–S_O(+1). Brackets mark a point that the curve leaves out, as one charge's electrons are changing their state there or before it, and a dash one that wasn't obtained.", "points": ["-1.99 | -4.67 | 2.610 | (5.514)", "-1.47 | -3.44 | 1.403 | 3.890", "-0.96 | -2.24 | 0.598 | 2.578", "-0.46 | -1.07 | 0.138 | 1.511", "0.00 | 0.00 | 0.000 | 0.745", "0.25 | 0.59 | 0.042 | 0.429", "0.50 | 1.17 | 0.167 | 0.195", "0.75 | 1.76 | 0.378 | 0.050", "1.00 | 2.34 | 0.676 | 0.000", "1.42 | 3.33 | 1.382 | 0.151", "1.83 | 4.30 | 2.338 | 0.616", "2.24 | 5.25 | 3.551 | 1.420", "2.64 | 6.20 | 5.080 | 2.625"]}, "host_crystal": {"primitive_cell_Å": ["5.1136 0.0000 -0.0068", "0.0000 5.1816 0.0000", "-0.8647 0.0000 5.2237"], "supercell_matrix": [[-1, 2, -1], [1, 2, 1], [2, -1, -1]], "nearest_image_Å": 12.4, "means_over_directions_in_r²SCAN": {"optical_permittivity": 4.55, "static_permittivity": 17.6, "mean_longitudinal_optical_phonon_meV": 83}, "masses_of_one_band_and_valley_in_HSE06": {"electron": {"density_of_states": 1.6, "harmonic_mean": 1.3}, "hole": {"density_of_states": 3.1, "harmonic_mean": 2.7}}}, "notes_on_the_results": {"notes_with_values_in_HSE06_unless_they_name_another_method": ["This C_O–S_O(+2) lies 0.50 eV above the lowest that was found at that charge, and so is metastable. The level between the two charges' lowest states is at 2.65 eV from the valence band's edge.", "In C_O–S_O(+2), S has left its site.", "At the other charge's structure C_O–S_O(+2) has a lower electronic state than the one whose values are given: by 0.12 eV in DD-r²SCAN (net spin 0 μB), 0.09 eV in HISS (net spin 0 μB) and 0.06 eV in r²SCAN (net spin 0 μB)."]}, "run_times": ["HSE06 relaxation and search for lower electronic states in our DFT code, 4 runs (144 atoms): 33 to 47 s each on one H100.", "HSE06 in our DFT code: both charges' relaxations, the points of both curves, and the searches for lower electronic states (144 atoms): 324 s on one H100.", "HSE06 relaxation of the perfect supercell, and band edges in the primitive cell, in our DFT code (144 atoms): 19 s on one H200.", "HSE06 electron–phonon couplings with the band edges in our DFT code (144 atoms): 174 s on one H100.", "DD-r²SCAN in our DFT code: both charges' relaxations, the points of both curves, and the searches for lower electronic states (144 atoms): 391 s on one H100.", "DD-r²SCAN relaxation of the perfect supercell, and band edges in the primitive cell, in our DFT code (144 atoms): 17 s on one H200.", "HISS in our DFT code: both charges' relaxations, the points of both curves, and the searches for lower electronic states (144 atoms): 349 s on one H100.", "HISS relaxation of the perfect supercell, and band edges in the primitive cell, in our DFT code (144 atoms): 49 s on one H200.", "r²SCAN in our DFT code: both charges' relaxations, the points of both curves, and the searches for lower electronic states (144 atoms): 1,892 s on 32 vCPUs (AMD EPYC 9755).", "r²SCAN relaxation of the perfect supercell, and band edges in the primitive cell, in our DFT code (144 atoms): 20 s on 32 vCPUs (AMD EPYC)."]}